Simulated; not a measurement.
{"series": "A molecule parts over two of the surface's atoms (the etchant: Br₂; the proton's relay: none; the surface: bare In₀.₅Ga₀.₅As(110); the atoms to which its halves are drawn: In and As; the earlier steps' gas: Br₂)", "what_changes": "the number of earlier steps on that atom", "about": "These values are gathered from the members' own records, and the series may have further members that aren't given here. A pair of members is compared in the methods that have both. The methods disagree on it if two put it in opposite orders, each by more than any stated margin, and it's otherwise too close to tell if one is within that margin. Signs are counted likewise. A percentage is null where the mean size is within the margin. Agreement between methods doesn't show that they're right.", "quantities": [{"quantity": "the adsorption energy, in eV", "methods_and_checks": ["Plane-wave PAW DFT on slabs in VASP 6.6.1, with no zero-point terms. A learned potential proposed the structures, r²SCAN+rVV10 converged them, and any other method is a single point on those. This sort of step hasn't been checked against measurements. Where 17 saddles from the same search were set against experiments, mostly for small molecules on silicon and metals, r²SCAN+rVV10's energy from the gas was off by 0.38 eV on average (70% of their mean size), and too low in 16. These checks, and any counts of repeated searches, are from calculations in our DFT code, another code. The quickest 26 of 28 steps that were searched afresh in both codes had the same sort of outcome, though in one a search found only a part of the path. Their r²SCAN+rVV10 barriers and other energies differed by a mean 0.018 eV (under 2%), and by at most 0.05 eV but for two reaction energies (0.13 and 0.28 eV), whose searches probably found different products. The other 2 weren't compared. RPBE has no dispersion term, so can put a state that dispersion binds, as it does a large adsorbed molecule, far too high. The methods' agreement is therefore also counted without it."], "members": [{"member": "1", "note": "Its own record lists a doubt. Its path starts with one bond already parted, for which no saddle was located. On its path the gas has already split at other atoms by the path's start, at -2.32 eV in r²SCAN+rVV10, and the way on to the named cation is uphill. In its path's product the new halogen also bridges to a second cation, In53. The gas is whole there, but already has a chemical bond to the surface.", "r²SCAN+rVV10": -0.82, "HSE06-D3(BJ)": -0.82, "rev-vdW-DF2": -0.86, "RPBE": -0.21}, {"member": "2", "note": "Its own record lists a doubt.", "r²SCAN+rVV10": -0.83, "HSE06-D3(BJ)": -0.84, "rev-vdW-DF2": -0.85, "RPBE": -0.25}], "agreement": {"margin": 0.03, "all methods but RPBE": {"on_each_member's_sign": {"agree": 2, "disagree": 0}, "on_each_pair's_order": {"agree": 0, "disagree": 0, "too_close_to_tell": 1}}, "all methods": {"on_each_member's_sign": {"agree": 2, "disagree": 0}, "on_each_pair's_order": {"agree": 0, "disagree": 0, "too_close_to_tell": 1}}, "HSE06-D3(BJ) against r²SCAN+rVV10": {"on_each_member's_sign": {"agree": 2, "disagree": 0}, "on_each_pair's_order": {"agree": 0, "disagree": 0, "too_close_to_tell": 1}, "mean_difference": -0.005, "mean_absolute_difference_as_percent_of_the_mean_size": 0.6, "mean_absolute_difference_in_changes_between_members_as_percent_of_their_mean_size": null}, "rev-vdW-DF2 against r²SCAN+rVV10": {"on_each_member's_sign": {"agree": 2, "disagree": 0}, "on_each_pair's_order": {"agree": 0, "disagree": 0, "too_close_to_tell": 1}, "mean_difference": -0.03, "mean_absolute_difference_as_percent_of_the_mean_size": 3.6, "mean_absolute_difference_in_changes_between_members_as_percent_of_their_mean_size": null}, "RPBE against r²SCAN+rVV10": {"on_each_member's_sign": {"agree": 2, "disagree": 0}, "on_each_pair's_order": {"agree": 0, "disagree": 0, "too_close_to_tell": 1}, "mean_difference": 0.595, "mean_absolute_difference_as_percent_of_the_mean_size": 72.1, "mean_absolute_difference_in_changes_between_members_as_percent_of_their_mean_size": null}}}, {"quantity": "the reaction energy, in eV", "methods_and_checks": ["Plane-wave PAW DFT on slabs in VASP 6.6.1, with no zero-point terms. A learned potential proposed the structures, r²SCAN+rVV10 converged them, and any other method is a single point on those. This sort of step hasn't been checked against measurements. Where 17 saddles from the same search were set against experiments, mostly for small molecules on silicon and metals, r²SCAN+rVV10's energy from the gas was off by 0.38 eV on average (70% of their mean size), and too low in 16. These checks, and any counts of repeated searches, are from calculations in our DFT code, another code. The quickest 26 of 28 steps that were searched afresh in both codes had the same sort of outcome, though in one a search found only a part of the path. Their r²SCAN+rVV10 barriers and other energies differed by a mean 0.018 eV (under 2%), and by at most 0.05 eV but for two reaction energies (0.13 and 0.28 eV), whose searches probably found different products. The other 2 weren't compared. RPBE has no dispersion term, so can put a state that dispersion binds, as it does a large adsorbed molecule, far too high. The methods' agreement is therefore also counted without it."], "members": [{"member": "1", "note": "Its own record lists a doubt. On its path the gas has already split at other atoms by the path's start, at -2.32 eV in r²SCAN+rVV10, and the way on to the named cation is uphill. In its path's product the new halogen also bridges to a second cation, In53. Its path ends as *InBr–Br + Br (on 1 As), where Br63 is shared with In53.", "r²SCAN+rVV10": -1.97, "HSE06-D3(BJ)": -1.97, "rev-vdW-DF2": -1.88, "RPBE": -1.1}, {"member": "2", "note": "Its own record lists a doubt. Its path ends as *InBr₂–Br + Br (on 1 As).", "r²SCAN+rVV10": -1.81, "HSE06-D3(BJ)": -1.83, "rev-vdW-DF2": -1.7, "RPBE": -1.12}], "agreement": {"margin": 0.03, "all methods but RPBE": {"on_each_member's_sign": {"agree": 2, "disagree": 0}, "on_each_pair's_order": {"agree": 1, "disagree": 0}}, "all methods": {"on_each_member's_sign": {"agree": 2, "disagree": 0}, "on_each_pair's_order": {"agree": 0, "disagree": 0, "too_close_to_tell": 1}}, "HSE06-D3(BJ) against r²SCAN+rVV10": {"on_each_member's_sign": {"agree": 2, "disagree": 0}, "on_each_pair's_order": {"agree": 1, "disagree": 0}, "mean_difference": -0.01, "mean_absolute_difference_as_percent_of_the_mean_size": 0.5, "mean_absolute_difference_in_changes_between_members_as_percent_of_their_mean_size": 12.5}, "rev-vdW-DF2 against r²SCAN+rVV10": {"on_each_member's_sign": {"agree": 2, "disagree": 0}, "on_each_pair's_order": {"agree": 1, "disagree": 0}, "mean_difference": 0.1, "mean_absolute_difference_as_percent_of_the_mean_size": 5.3, "mean_absolute_difference_in_changes_between_members_as_percent_of_their_mean_size": 12.5}, "RPBE against r²SCAN+rVV10": {"on_each_member's_sign": {"agree": 2, "disagree": 0}, "on_each_pair's_order": {"agree": 0, "disagree": 0, "too_close_to_tell": 1}, "mean_difference": 0.78, "mean_absolute_difference_as_percent_of_the_mean_size": 41.3, "mean_absolute_difference_in_changes_between_members_as_percent_of_their_mean_size": 112.5}}}]}